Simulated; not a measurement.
{"formula": "NaOsO3", "space_group": "Pnma", "property": "the elastic constants, and the bulk, shear and Young's moduli, in HSE06+D3", "method": {"name": "small strains in HSE06, starting from the crystal as relaxed in HSE06+D3", "program": "dft", "run_in": "HSE06+D3", "as_run": ["The DFT code strained the relaxed crystal in HSE06+D3. Its stresses aren't corrected for its coarse k-mesh, since we make no such correction for a magnetic insulator."], "in_general": "The crystal is relaxed in HSE06, with D3 dispersion if its ground state is in HSE06+D3 or has layers, chains or molecules, and strained slightly along each independent direction, in its magnetic order. Each cell's atoms are relaxed on a coarse k-mesh, and r²SCAN's change of stress on a fine one corrects for that, except in magnetic, correlated or nearly gapless insulators. The moduli are Hill's means at 0 K. The DFT code relaxes the crystal and each strained cell's atoms, and gives the stresses. Our own scripts combine them and fit the constants."}, "notes": ["The DFT code strained the relaxed crystal in HSE06+D3. Its stresses aren't corrected for its coarse k-mesh, since we make no such correction for a magnetic insulator."], "structure": {"cell": {"a": 5.332, "b": 7.503, "c": 5.273}, "sites": [["Na", "4c", 0.0367, 0.25, 0.4917], ["Os", "4a", 0, 0, 0], ["O", "4c", 0.4863, 0.25, 0.5801], ["O", "8d", 0.2091, 0.5407, 0.7076]], "relaxed_in": "HSE06+D3", "starting_structure": "a calculated one from the Materials Project"}, "values": {"bulk_modulus_in_HSE06+D3_in_GPa": 178, "shear_modulus_in_HSE06+D3_in_GPa": 107, "Young's_modulus_in_HSE06+D3_in_GPa": 268}, "notes_on_the_results": {"notes": ["Elastic constants in GPa (atoms relaxed under strains of about 1%, x along a and y in the plane of a and b): C₁₁ = 320, C₁₂ = 78.0, C₁₃ = 159, C₂₂ = 407, C₂₃ = 59.8, C₃₃ = 289, C₄₄ = 78.9, C₅₅ = 170, C₆₆ = 84.9.", "A polycrystal, by Hill's mean: bulk modulus 178 GPa, shear modulus 107 GPa, Young's modulus 268 GPa, Poisson's ratio 0.25."]}, "run_times": {"this_calculation": ["HSE06+D3 relaxation in a fixed cell for the elastic constants, 7 runs (20 atoms, 32 k-points, spin-polarised): from 49 s to 75 s (both of those: 4 steps) on 16 vCPUs (AMD EPYC), summing to 6.9 min."]}}